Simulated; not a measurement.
{"series": "Responses to fields and strains: ZrO2 with 4 X on cation sites, 2 Ce on cation sites and 2 anion vacancies, in a cell of 32 formula units, stress-free", "what_changes": "the element X", "about": "These values are gathered from the members' own records, and the series may have further members that aren't given here. A pair of members is compared in the methods that have both. The methods disagree on it if two put it in opposite orders, each by more than any stated margin, and it's otherwise too close to tell if one is within that margin. Signs are counted likewise. A percentage is null where the mean size is within the margin. Agreement between methods doesn't show that they're right.", "quantities": [{"quantity": "the polar phase's mean static permittivity", "methods_and_checks": ["DFT, for one domain at 0 K, from structures that the learned potential PET-MAD proposed. Each functional has its own relaxations. Against measurements, the static permittivity of stress-free cells in r²SCAN+rVV10 had errors of −31 to +145% (8 values) in HfO2 and its alloys and −11 to +27% (6 values) in ZrO2 and its alloys."], "members": [{"member": "Y", "note": "In every method the polar cell lies 38 to 40% of the way from the pure phase to the tetragonal phase, so its piezoelectric constants can be far from an undistorted one's.", "r²SCAN+rVV10": 29.1, "r²SCAN": 29.1, "PBEsol": 30.9, "HSE06": 27.9}, {"member": "La", "note": "In every method the polar cell lies 39 to 43% of the way from the pure phase to the tetragonal phase, so its piezoelectric constants can be far from an undistorted one's.", "r²SCAN+rVV10": 29.4, "r²SCAN": 30.6, "PBEsol": 31.6, "LDA": 30.7, "HSE06": 29.9}, {"member": "Gd", "note": "No value in r²SCAN+rVV10. It distorted past our own limits for counting it as that phase, or changed its variant."}], "agreement": {"margin": 0.3, "all methods": {"on_each_member's_sign": {"agree": 2, "disagree": 0}, "on_each_pair's_order": {"agree": 0, "disagree": 0, "too_close_to_tell": 1}}, "r²SCAN against r²SCAN+rVV10": {"on_each_member's_sign": {"agree": 2, "disagree": 0}, "on_each_pair's_order": {"agree": 0, "disagree": 0, "too_close_to_tell": 1}, "mean_difference": 0.6, "mean_absolute_difference_as_percent_of_the_mean_size": 2.1, "mean_absolute_difference_in_changes_between_members_as_percent_of_their_mean_size": null}, "PBEsol against r²SCAN+rVV10": {"on_each_member's_sign": {"agree": 2, "disagree": 0}, "on_each_pair's_order": {"agree": 0, "disagree": 0, "too_close_to_tell": 1}, "mean_difference": 2.0, "mean_absolute_difference_as_percent_of_the_mean_size": 6.8, "mean_absolute_difference_in_changes_between_members_as_percent_of_their_mean_size": null}, "HSE06 against r²SCAN+rVV10": {"on_each_member's_sign": {"agree": 2, "disagree": 0}, "on_each_pair's_order": {"agree": 0, "disagree": 0, "too_close_to_tell": 1}, "mean_difference": -0.35, "mean_absolute_difference_as_percent_of_the_mean_size": 2.9, "mean_absolute_difference_in_changes_between_members_as_percent_of_their_mean_size": null}}}, {"quantity": "the polar phase's e33, in C/m²", "methods_and_checks": ["DFT, for one domain at 0 K, from structures that the learned potential PET-MAD proposed. Each functional has its own relaxations. Signs are for an axis along the polarisation, as counted from the fluorite structure. This quantity wasn't checked against measurements in HfO2 or ZrO2."], "members": [{"member": "Y", "note": "In every method the polar cell lies 38 to 40% of the way from the pure phase to the tetragonal phase, so its piezoelectric constants can be far from an undistorted one's.", "r²SCAN": -0.43, "PBEsol": -0.25, "HSE06": -0.4}, {"member": "La", "note": "In every method the polar cell lies 39 to 43% of the way from the pure phase to the tetragonal phase, so its piezoelectric constants can be far from an undistorted one's.", "r²SCAN": -0.64, "PBEsol": -0.61, "LDA": -0.66, "HSE06": -0.77}, {"member": "Gd", "note": "No value in r²SCAN+rVV10. It distorted past our own limits for counting it as that phase, or changed its variant."}]}, {"quantity": "the polar phase's d33 with its plane clamped, in pm/V", "methods_and_checks": ["DFT, for one domain at 0 K, from structures that the learned potential PET-MAD proposed. Each functional has its own relaxations. Signs are for an axis along the polarisation, as counted from the fluorite structure. This quantity wasn't checked against measurements in HfO2 or ZrO2."], "members": [{"member": "Y", "note": "In every method the polar cell lies 38 to 40% of the way from the pure phase to the tetragonal phase, so its piezoelectric constants can be far from an undistorted one's.", "r²SCAN": -1.03, "PBEsol": -0.47, "HSE06": -0.89}, {"member": "La", "note": "In every method the polar cell lies 39 to 43% of the way from the pure phase to the tetragonal phase, so its piezoelectric constants can be far from an undistorted one's.", "r²SCAN": -1.79, "PBEsol": -1.7, "LDA": -1.77, "HSE06": -2.09}, {"member": "Gd", "note": "No value in r²SCAN+rVV10. It distorted past our own limits for counting it as that phase, or changed its variant."}]}, {"quantity": "the tetragonal phase's mean static permittivity", "methods_and_checks": ["DFT, for one domain at 0 K, from structures that the learned potential PET-MAD proposed. Each functional has its own relaxations. Against measurements, the static permittivity of stress-free cells in r²SCAN+rVV10 had errors of −31 to +145% (8 values) in HfO2 and its alloys and −11 to +27% (6 values) in ZrO2 and its alloys."], "members": [{"member": "Y", "note": "In r²SCAN+rVV10, r²SCAN, PBEsol and HSE06 the tetragonal cell has distorted with the cell's own period, and only 46 to 77% of the Hf and Zr that could have eight bonds keep them. That can halve its permittivity.", "r²SCAN+rVV10": 32.6, "r²SCAN": 37.3, "PBEsol": 34.5, "LDA": 31.9, "HSE06": 29.5}, {"member": "La", "note": "In every method the tetragonal cell has distorted with the cell's own period, and only 46 to 51% of the Hf and Zr that could have eight bonds keep them. That can halve its permittivity.", "r²SCAN+rVV10": 34.8, "r²SCAN": 39.7, "PBEsol": 38.3, "LDA": 35.5, "HSE06": 41.0}, {"member": "Gd", "note": "In r²SCAN+rVV10, r²SCAN, PBEsol and HSE06 the tetragonal cell has distorted with the cell's own period, and only 36 to 77% of the Hf and Zr that could have eight bonds keep them. That can halve its permittivity.", "r²SCAN+rVV10": 34.2, "r²SCAN": 31.3, "PBEsol": 35.9, "LDA": 32.1, "HSE06": 29.2}], "agreement": {"margin": 0.3, "all methods": {"on_each_member's_sign": {"agree": 3, "disagree": 0}, "on_each_pair's_order": {"agree": 2, "disagree": 1}}, "r²SCAN against r²SCAN+rVV10": {"on_each_member's_sign": {"agree": 3, "disagree": 0}, "on_each_pair's_order": {"agree": 2, "disagree": 1}, "mean_difference": 2.23, "mean_absolute_difference_as_percent_of_the_mean_size": 12.3, "mean_absolute_difference_in_changes_between_members_as_percent_of_their_mean_size": 354.5}, "PBEsol against r²SCAN+rVV10": {"on_each_member's_sign": {"agree": 3, "disagree": 0}, "on_each_pair's_order": {"agree": 3, "disagree": 0}, "mean_difference": 2.37, "mean_absolute_difference_as_percent_of_the_mean_size": 7.0, "mean_absolute_difference_in_changes_between_members_as_percent_of_their_mean_size": 81.8}, "LDA against r²SCAN+rVV10": {"on_each_member's_sign": {"agree": 3, "disagree": 0}, "on_each_pair's_order": {"agree": 2, "disagree": 0, "too_close_to_tell": 1}, "mean_difference": -0.7, "mean_absolute_difference_as_percent_of_the_mean_size": 3.4, "mean_absolute_difference_in_changes_between_members_as_percent_of_their_mean_size": 127.3}, "HSE06 against r²SCAN+rVV10": {"on_each_member's_sign": {"agree": 3, "disagree": 0}, "on_each_pair's_order": {"agree": 2, "disagree": 0, "too_close_to_tell": 1}, "mean_difference": -0.633, "mean_absolute_difference_as_percent_of_the_mean_size": 14.1, "mean_absolute_difference_in_changes_between_members_as_percent_of_their_mean_size": 509.1}}}, {"quantity": "the monoclinic phase's mean static permittivity", "methods_and_checks": ["DFT, for one domain at 0 K, from structures that the learned potential PET-MAD proposed. Each functional has its own relaxations. Against measurements, the static permittivity of stress-free cells in r²SCAN+rVV10 had errors of −31 to +145% (8 values) in HfO2 and its alloys and −11 to +27% (6 values) in ZrO2 and its alloys."], "members": [{"member": "Y", "r²SCAN+rVV10": 20.3, "r²SCAN": 20.6, "PBEsol": 20.9, "LDA": 19.8, "HSE06": 19.7}, {"member": "La", "r²SCAN+rVV10": 22.1, "r²SCAN": 22.6, "PBEsol": 22.8, "LDA": 21.4, "HSE06": 21.8}, {"member": "Gd", "r²SCAN+rVV10": 20.8, "r²SCAN": 21.1, "PBEsol": 21.3, "LDA": 20.3, "HSE06": 20.2}], "agreement": {"margin": 0.2, "all methods": {"on_each_member's_sign": {"agree": 3, "disagree": 0}, "on_each_pair's_order": {"agree": 3, "disagree": 0}}, "r²SCAN against r²SCAN+rVV10": {"on_each_member's_sign": {"agree": 3, "disagree": 0}, "on_each_pair's_order": {"agree": 3, "disagree": 0}, "mean_difference": 0.367, "mean_absolute_difference_as_percent_of_the_mean_size": 1.7, "mean_absolute_difference_in_changes_between_members_as_percent_of_their_mean_size": 11.1}, "PBEsol against r²SCAN+rVV10": {"on_each_member's_sign": {"agree": 3, "disagree": 0}, "on_each_pair's_order": {"agree": 3, "disagree": 0}, "mean_difference": 0.6, "mean_absolute_difference_as_percent_of_the_mean_size": 2.8, "mean_absolute_difference_in_changes_between_members_as_percent_of_their_mean_size": 11.1}, "LDA against r²SCAN+rVV10": {"on_each_member's_sign": {"agree": 3, "disagree": 0}, "on_each_pair's_order": {"agree": 3, "disagree": 0}, "mean_difference": -0.567, "mean_absolute_difference_as_percent_of_the_mean_size": 2.7, "mean_absolute_difference_in_changes_between_members_as_percent_of_their_mean_size": 11.1}, "HSE06 against r²SCAN+rVV10": {"on_each_member's_sign": {"agree": 3, "disagree": 0}, "on_each_pair's_order": {"agree": 3, "disagree": 0}, "mean_difference": -0.5, "mean_absolute_difference_as_percent_of_the_mean_size": 2.4, "mean_absolute_difference_in_changes_between_members_as_percent_of_their_mean_size": 16.7}}}]}